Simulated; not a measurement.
{"formula": "Hf3TiO8", "space_group": "I-42m", "property": "large polarons", "method": {"name": "r²SCAN, by Fröhlich's model and Feynman's solution of it, from the band masses, the Born charges and the vibrations at Γ", "program": "dft", "known_error": "In our tests on six simple semiconductors and halides, the electrons' coupling lay within 20% of the value that follows from measurements in five (listed by Devreese, arXiv:cond-mat/0004497) and was half of it in CuCl (whose measured phonon we took from memory), and holes, edges of d or f bands and compounds of Pb, Bi or Po weren't tested."}, "notes": ["Spin–orbit coupling is left out. Where an edge is made of the levels of Hf, other than s levels, it can change that carrier's mass severalfold, and the other values change with the mass.", "Masses are in electron masses, at the polar phonons' energy from each band edge, and α is the Fröhlich coupling. The model leaves out short-range forces, which can trap a carrier whatever its α.", "Here k is in the reciprocal vectors of the cell that is given.", "The remaining notes are on the crystal's structure and ground state.", "In a wide-gap oxide of Ti, V, Nb, Ta, Mo or W, the gap in r²SCAN is typically 0 to 15% below the measured edge of absorption, by our tests."], "caution": "Some of these results are doubtful; see the notes after them.", "structure": {"cell": {"a": 5.012, "c": 10.408}, "sites": [["Hf", "2a", 0, 0, 0], ["Hf", "4d", 0, 0.5, 0.25], ["Ti", "2b", 0, 0, 0.5], ["O", "8i", 0.208, 0.208, 0.1572], ["O", "8i", 0.2238, 0.2238, 0.4084]], "relaxed_in": "r²SCAN", "starting_structure": "an ordered model of a disordered alloy, made by putting other elements into a structure from the Materials Project or the Crystallography Open Database and relaxing it with the learned potential PET-OMat"}, "values": {"electron_frohlich_coupling": 5.63, "electron_polaron_binding_meV": null, "electron_polaron_mass_m_e": null, "hole_frohlich_coupling": 3.67, "hole_polaron_binding_meV": 243, "hole_polaron_mass_m_e": 5.0, "mean_longitudinal_polar_phonon_meV": 63}, "ground_state": {"method": "r²SCAN", "program": "dft", "energy_above_hull_meV_per_atom": 35, "magnetic_order": "none"}, "notes_on_the_results": {"notes": ["ε∞ is 5.00 and ε₀ is 42.9, and 1/ε∞ − 1/ε₀, as a mean over directions, is 0.175. The longitudinal polar modes that screen most lie between 23 and 98 meV. One mean stands for them only roughly.", "Electrons, at the zone-boundary point k = (0.5, 0.5, 0): the conductivity mass is 3.7, and α uses ⟨√m⟩² = 4.5. Summed over the polar modes, α is 5.63, and with a mean phonon of 63 meV the length √(ħ/2mω) is 3.7 Å. The polaron is bound by 395 meV, and its mass is 44. With the band's anisotropy, the coupling adds to the polaron's mass, to first order, as α = 7.59 would in a round band. By direction and band, the masses run from about 2.2 to 54 or more, so one mass stands for them only roughly. The polaron's binding and mass count as no value, since so strongly coupled a carrier may well trap itself and hop, which a large polaron's model doesn't describe. Another valley at the zone-boundary point k = (0, 0, 1), 0.15 eV further from the gap, is left out.", "Holes, at the zone-boundary point k = (0, 0, 1): the conductivity mass is 2.2, and α uses ⟨√m⟩² = 1.9, over 2 bands. Summed over the polar modes, α is 3.67, and with a mean phonon of 63 meV the length √(ħ/2mω) is 5.7 Å. The polaron is bound by 243 meV, and its mass is 5.0. The bands' mixing, which is left out, would make the polaron heavier. So heavy a carrier, with so short a length, may really be a small polaron, which this model doesn't describe.", "Each band within 0.12 eV of an edge is calculated out to 0.4 Å⁻¹ from it, and interpolated smoothly between the calculated directions. The conductivity mass is from the carriers' mean squared speed in those bands, by Boltzmann's weights. Their kT is set to two fifths of the phonons' energy, so that a parabolic band's current would be carried at that energy.", "For the coupling and the range of masses, a band is taken as a parabola in each direction, which understates α and the polaron's mass where it flattens further out. Where it doesn't reach the phonons' energy, the parabola is fitted where it comes nearest to that, and is rough. In the coupling, a split-off band counts by its Boltzmann factor at 300 K, or is left out if it's over 0.04 eV away and flat in some direction. A polaron's mass is the conductivity mass times the factor that Feynman's whole solution gives for the ellipsoid that best fits its band.", "In this method a strain lowers the structure's energy, so it is mechanically unstable, and these values are for it undistorted."]}, "run_times": {"this_property": ["r²SCAN DFPT Γ-point phonons, permittivity and Born charges with their ground state (12 atoms, 75 k-points, 75-point k-mesh for the density and further k-points of its own for the field's response): 20 s on 16 vCPUs (AMD EPYC).", "r²SCAN DFPT Γ-point phonons with their ground state (12 atoms, 288 k-points): 49 s on 16 vCPUs (AMD EPYC).", "r²SCAN single point with band energies, 5 runs (12 atoms, 75 k-points): from 7 s (bands at 8 k-points) to 12 s (bands at 42 k-points) on 4 vCPUs (AMD EPYC), summing to 48 s.", "Together these used 22 vCPU-minutes."]}}